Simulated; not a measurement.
{"formula": "Y5Ru2Bi", "space_group": "I4/mcm", "property": "electric field gradients and quadrupole couplings", "method": {"name": "r²SCAN", "program": "dft", "known_error": "In our tests on 74 crystals, 83 quadrupole couplings of various elements lay typically 10% from the measured ones, and within 25% four times in five, though small ones can be far off."}, "notes": ["The gradients are for atoms at rest. Vzz is the tensor's principal value of largest size. A coupling is the size of eQVzz/h, for the isotope's tabulated quadrupole moment Q (Stone, IAEA, INDC(NDS)-0833, 2021, and for Bi arXiv:2503.19488). A site's number counts its element's sites in the structure's order. The gradients are calculated with harder PAW data than usual, which can change the gradients at elements other than Bi by about a tenth.", "Spin–orbit coupling is left out, which can move the gradients at and beside Bi. In our tests it moved some heavy elements' by next to nothing, and Bi's in Bi₂Se₃ by over half."], "caution": "Some of these results are doubtful; see the notes after them.", "structure": {"cell": {"a": 7.746, "c": 13.765}, "sites": [["Y", "4c", 0, 0, 0], ["Y", "16l", 0.1562, 0.6562, 0.1316], ["Ru", "8h", 0.3595, 0.8595, 0], ["Bi", "4a", 0, 0, 0.25]], "relaxed_in": "r²SCAN", "starting_structure": "a calculated one from the Alexandria database"}, "values": {"sites": {"Y1": {"Vzz_1e21_V_per_m2": 9.8, "asymmetry": 0.0}, "Y2": {"Vzz_1e21_V_per_m2": 2.12, "asymmetry": 0.77}, "Ru": {"Vzz_1e21_V_per_m2": -6.93, "asymmetry": 0.48, "isotope": "101Ru", "quadrupole_coupling_size_MHz": 77.1, "highest_NQR_line_MHz": 22.2}, "Bi": {"Vzz_1e21_V_per_m2": 0.77, "asymmetry": 0.0, "Vzz_axis": "along c (towards a neighbouring Y)", "isotope": "209Bi", "quadrupole_coupling_size_MHz": 7.86, "highest_NQR_line_MHz": 1.31}}}, "ground_state": {"method": "r²SCAN", "program": "dft", "energy_above_hull_meV_per_atom": 23, "magnetic_order": "none"}, "notes_on_the_results": {"notes": ["At Bi, a coarser mesh of k-points changes the gradient by 13%.", "By Löwdin's projections, Bi's p orbital along the axis of Vzz holds 1.29 electrons, and the two across it 1.32 each on average. These counts move charge from anions to cations, so they compare only between sites with like neighbours, and to about 0.03 electron. In our tests an imbalance of under 0.2 electron followed the gradient poorly.", "At Y1, Y2 and Ru, a coarser mesh of k-points may change the gradient by up to a quarter, or by 0.04 × 10²¹ V/m² where it is small."]}, "run_times": {"this_property": ["r²SCAN single point with electric field gradients, 2 runs (16 atoms, 800 eV cutoff): 27 s (245 k-points) and 35 s (432 k-points) on 16 vCPUs (AMD EPYC).", "r²SCAN single point (16 atoms, 245 k-points): 13 s on 16 vCPUs (AMD EPYC).", "Together these used 20 vCPU-minutes."]}}